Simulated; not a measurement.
{"formula": "La3YN4", "space_group": "Pm-3m", "property": "Bader charges", "method": {"name": "r²SCAN, with Bader's analysis of the density", "program": "our DFT code", "known_error": "In our tests on over 100 crystals, our DFT code's and VASP's mean charges of an element differed by 0.01 e in the median, and by about 0.3 e at most, in perchlorates, where our DFT code's match a calculation with all the electrons."}, "notes": ["Sites are numbered by element in the order of the structure's list, and are given only where an element's atoms differ by 0.05 e or more.", "A Bader charge is not an oxidation state: in a salt it's usually smaller, and in an alloy it also counts how the atoms share the space.", "Our own script averages the atoms' charges, and gives any maximum of the density on a bond between two like atoms of a non-metal or metalloid to those atoms."], "caution": "The crystal's structure or ground state is in some doubt; see the notes after the results.", "values": {"mean_charges_e": {"La": 1.81, "Y": 1.97, "N": -1.85}, "charges_of_unlike_sites_e": {"N1": -1.8, "N2": -1.87}, "mean_basin_volumes_Å3": {"La": 19.3, "Y": 14.9, "N": 17.3}}, "structure": {"cell": {"a": 5.217}, "sites": [["La", "3c", 0, 0.5, 0.5], ["Y", "1a", 0, 0, 0], ["N", "1b", 0.5, 0.5, 0.5], ["N", "3d", 0.5, 0, 0]], "relaxed_in": "r²SCAN", "starting_structure": "a calculated one from the Alexandria database"}, "ground_state": {"method": "r²SCAN", "program": "our DFT code", "energy_above_hull_meV_per_atom": 74, "magnetic_order": "none"}, "notes_on_the_results": {"notes": ["The remaining notes are on the crystal's structure and ground state.", "In r²SCAN, a gap as narrow as this crystal's is often half the real one, or less."]}, "run_times": {"this_property": ["Our DFT code, r²SCAN single point with Bader charges (8 atoms, 256 k-points): 6 s on 4 vCPUs (Intel Xeon)."]}}